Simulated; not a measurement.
{"formula": "Ta2N3", "space_group": "Pnma", "property": "dilute substitutional solute", "of": {"solute": "Mn"}, "method": {"name": "r²SCAN supercell, relaxed in a fixed cell and corrected for its strain", "program": "dft", "known_error": "In pure non-magnetic metals, plain r²SCAN missed 22 measured heats of solution by 0.13 eV on average and up to 0.5, 32 changes of volume by 0.6 Å³ and up to 3.8, with transition metals' the worst, and 18 bindings with a vacancy by 0.07 eV and up to 0.2, and all three heats at saturation were 0.3 to 0.7 eV too high; no compound was checked."}, "notes": ["One atom of Mn took the place of one of Ta or N in a supercell of 80 atoms that repeats every 10.1 Å, and the atoms were relaxed in the fixed cell. Each of five unlike sites was calculated.", "An element's sites are numbered in the order in which the structure lists them.", "The values leave out spin–orbit coupling."], "structure": {"cell": {"a": 8.19, "b": 2.981, "c": 8.148}, "sites": [["Ta", "4c", 0.021, 0.25, 0.1869], ["Ta", "4c", 0.1938, 0.25, 0.5051], ["N", "4c", 0.121, 0.25, 0.9515], ["N", "4c", 0.2802, 0.25, 0.1998], ["N", "4c", 0.4535, 0.25, 0.8747]], "relaxed_in": "r²SCAN", "starting_structure": "a calculated one from the Materials Cloud three-dimensional crystals database, as copied in the data set Massive Atomic Diversity"}, "values": {"replaces": "Ta", "site": ["Ta", "4c", 0.021, 0.25, 0.1869], "heat_of_solution_from_its_element_eV": 1.18, "chemical_potential_of_the_replaced_atom_for_that_heat_from_its_element_eV": -1.7, "heat_of_solution_at_saturation_eV": 1.47, "change_of_volume_Å3_per_solute_atom": -1.3, "solute_moment_μB": 2.8}, "ground_state": {"method": "r²SCAN", "program": "dft", "energy_above_hull_meV_per_atom": 55, "magnetic_order": "none"}, "notes_on_the_results": {"notes": ["Its heat of solution on Ta1 is 1.18 eV, counted from antiferromagnetic δ-Mn (space group Im-3m, lower in r²SCAN than its usual form). By these energies the host lies above a mixture of other phases, and so can't grow in equilibrium. The conditions that those would set stand in for its growth, with a chemical potential, counted from the element at 0 K, of −1.70 eV for Ta. Those conditions are richer in its gas than 1 bar at 1000 K, so that limit isn't kept here. The heat would be 1.36 eV on Ta2, 2.73 eV on N2, 3.53 eV on N1 and 5.81 eV on N3. At saturation the heat on Ta1 is 1.47 eV, with chemical potentials, counted from the elements at 0 K, of −0.30 eV for Mn and −1.70 eV for Ta, in equilibrium with solid TaN from the Materials Project, solid Ta₃N₅ from the Materials Project and solid Mn₃N₂ from the Materials Project. The higher the heat at saturation, the less dissolves. The host lies 55 meV per atom above its competing phases of other formulas, and is taken as level with them for the chemical potentials, which is a convention: setting them by the host and some of those phases could move a heat by many times that much.", "With the Mn on Ta1, relaxing moves the nearest atoms: 7 N by 0.02 Å outwards on average. The Mn ends 0.25 Å off the site, and as nearest neighbours has 7 N at 1.91 to 2.51 Å. By the cell's stress and the host's bulk modulus, each atom of Mn would shrink the crystal by 1.3 Å³, or 13% of a mean atom's volume. The solute is set against the supercell relaxed without it, which lies 0.15 eV under the undistorted crystal. The Mn has a moment of 2.81 μB. A real solute's may fluctuate or be screened, which this calculation can't show, and its size and heat depend on it. The cell has a net moment of 3.69 μB, along the solute's.", "On Ta2 the Mn would change the volume by −0.3 Å³, ends 0.51 Å off the site, has a moment of 2.74 μB, and has 4 N at 1.95 to 2.15 Å. On N1 it would change the volume by +12.2 Å³, ends 1.02 Å off the site, has a moment of 1.65 μB, and has 4 N at 1.98 to 2.13 Å. On N3 it would change the volume by +10.2 Å³, ends 0.59 Å off the site, has a moment of 2.11 μB, and has 4 N at 2.12 to 2.36 Å and 3 Ta at 2.21 to 2.40 Å.", "With the Mn on N2, a check fails. The crystal itself has a lower form, into which the defect lets it relax. With the atom put back, the supercell of 80 atoms relaxes to 3 meV per atom under the crystal, or 0.21 eV in all. There Ta has moved furthest, by 0.06 Å, and to within 0.1 Å the space group is P2_1/c. In a metal, so small a gain may come from the sampling of k-points. That bears only on a much dearer site's figure.", "No site between the atoms was calculated. Each cell was relaxed again after the Mn had been pushed 0.3 Å off its place, so that no symmetry could hold it. That lowered the cell's energy by 1.06 eV for the lone Mn on N2, and the results above are for that form. That relaxation also gained 0.06 eV for the lone Mn on Ta1, but a later run or check failed there, so the results above leave that out. A lower form may still have been missed. Zero-point motion and the entropy of vibrations are left out."]}, "run_times": {"this_property": ["Choice of a supercell: 3 s on 16 vCPUs (AMD EPYC).", "r²SCAN single point (20 atoms, 768 k-points): 20 s on 16 vCPUs (AMD EPYC).", "r²SCAN single point, 2 runs (20 atoms, 768 k-points): 88 to 94 s each on 4 vCPUs (Intel Xeon).", "r²SCAN single point, 24 runs (80 atoms): from 60 s (3×3×3 k-mesh, spin-polarised) to 16 min (192 k-points, spin-polarised) on 16 vCPUs, summing to 2.6 h.", "r²SCAN relaxation in a fixed cell, 23 runs (80 atoms, 3×3×3 k-mesh): from 70 s (7 steps) to 14 min (spin-polarised, 23 steps) on 16 vCPUs, summing to 1.8 h.", "Together these used 71 vCPU-hours.", "Its runs, timed or not, include those on the perfect crystal, but not any shared ones behind its elements' energies and its competing phases."]}}